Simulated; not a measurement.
{"formula": "LaMn5Si3", "space_group": "Cmcm", "property": "relaxed structure and formation energy", "method": {"name": "r²SCAN", "program": "dft", "known_error": "On magnetic metals in our tests, it missed measured formation enthalpies by 0.08 eV per atom and volumes by 2% on average. Its competing phases and elements may have used any of our builds. Put on one zero, their energies agreed within 0.13 meV per atom in nine of ten, but about one magnetic run in fifty ended in another state."}, "notes": ["A learned potential took the relaxation's first steps, and DFT finished it. No distortion of lower symmetry was looked for, except any that an order of spins or orbitals brings, so the crystal may be unstable against one.", "The hull is built from a list of measured and predicted phases of these elements, in the same method. Most of those were relaxed by a learned potential and then loosely by DFT, which in a few left the potential's cell as it was.", "In our tests the cohesive energies of 22 transition metals missed by 0.4 eV per atom on average, and a compound carries its elements' errors in proportion.", "The states at the Fermi level are averaged over about 0.1 eV.", "A label such as Mn1 counts that element's sites, in the structure's order.", "The formation energy is relative to double hcp La, antiferromagnetic δ-Mn (lower in r²SCAN than its usual form) and diamond Si.", "Our list of phases has no other structure of this formula, so none was compared.", "r²SCAN can give a metal moments that are too large, or that the real one lacks, and can choose the wrong order.", "r²SCAN's large moments on Mn made several metals' volumes over 5% too large in our tests."], "caution": "Some of these results are doubtful; see the notes after them.", "structure": {"cell": {"a": 3.933, "b": 12.745, "c": 11.958}, "sites": [["La", "4c", 0, 0.1658, 0.25], ["Mn", "4a", 0, 0, 0], ["Mn", "8f", 0, 0.194, 0.5547], ["Mn", "8f", 0, 0.4432, 0.1459], ["Si", "4c", 0, 0.8712, 0.25], ["Si", "8f", 0, 0.3827, 0.5514]], "relaxed_in": "r²SCAN", "before_relaxation": {"source": "a calculated one from the Alexandria database", "space_group": "Cmcm", "cell": {"a": 3.874, "b": 12.242, "c": 11.359}, "sites": [["La", "4c", 0, 0.1679, 0.25], ["Mn", "4a", 0, 0, 0], ["Mn", "8f", 0, 0.1909, 0.5577], ["Mn", "8f", 0, 0.4454, 0.149], ["Si", "4c", 0, 0.8845, 0.25], ["Si", "8f", 0, 0.3817, 0.5484]]}}, "values": {"formation_energy_eV_per_atom": -0.411, "energy_above_hull_meV_per_atom": 65, "cohesive_energy_eV_per_atom": 4.2, "band_gap_eV": 0.0, "states_at_fermi_level_per_eV_per_atom": 0.55, "unenhanced_sommerfeld_coefficient_mJ_per_K2_per_mol_of_atoms": 1.3, "density_g_per_cm3": 5.52, "volume_Å3_per_atom": 16.65, "magnetic_order": "antiferromagnetic", "kind_of_order_is_decided_in_this_method": true, "net_moment_μB_per_formula_unit": 0.0, "dimensions_of_bonding": 3, "is_polar": false, "nearest_neighbours_Å": {"Mn–Si": 2.4, "La–Si": 3.14}, "neighbours": {"La": "7 Si (4 at 3.14, 2 at 3.27 and 1 at 3.76 Å), 14 Mn at 3.54 to 3.75 Å and 2 La at 3.93 Å", "Mn1": "4 Si at 2.55 Å and 6 Mn (2 at 2.56 and 4 at 2.73 Å)", "Mn2": "4 Si (1 at 2.40, 1 at 2.48 and 2 at 2.54 Å), 5 Mn (1 at 2.56, 2 at 2.76 and 2 at 2.85 Å) and 2 La at 3.54 Å", "Mn3": "4 Si (1 at 2.48, 1 at 2.49 and 2 at 2.50 Å), 5 Mn (1 at 2.49, 2 at 2.73 and 2 at 2.85 Å) and 3 La (2 at 3.67 and 1 at 3.75 Å)", "Si1": "6 Mn (2 at 2.48 and 4 at 2.50 Å) and 3 La (2 at 3.27 and 1 at 3.76 Å) [2 more Mn at 3.41 Å]", "Si2": "7 Mn at 2.40 to 2.55 Å and 2 La at 3.14 Å"}, "shortest_distances_of_other_pairs_Å": {"Si–Si": 3.23}, "lowest_mixture_of_other_formulas": [{"formula": "LaMn2Si2", "space_group": "I4/mmm", "share_of_atoms": 0.556, "formation_energy_eV_per_atom": -0.631, "structure_is_from": "the Materials Project"}, {"formula": "Mn3Si", "space_group": "I4/mmm", "share_of_atoms": 0.444, "formation_energy_eV_per_atom": -0.283, "structure_is_from": "our own calculations"}], "energy_above_that_mixture_meV_per_atom": 65}, "notes_on_the_results": {"notes": ["Against the structure on which the magnetic orders were first compared, the lowest one's relaxation strains the crystal by up to 2.2% and shifts atoms by up to 0.13 Å."]}, "run_times": {"relaxation_and_ground_state": ["The learned potential PET-OMat, first guess at the structure, which DFT may not use (18 atoms): 6 s on 4 vCPUs (AMD EPYC).", "r²SCAN single point (18 atoms, 40 k-points, spin-polarised): 46 s on 4 vCPUs (Intel Xeon).", "r²SCAN single point, 83 runs (spin-polarised): from 7 s (18 atoms, 108 k-points, light settings) to 2.3 min (18 atoms, 324 k-points) on 16 vCPUs, summing to 46 min.", "r²SCAN relaxation, with its SCF unconverged (18 atoms, 180 k-points, spin-polarised, 2 steps): 8.7 min on 16 vCPUs (Intel Xeon).", "r²SCAN relaxation (18 atoms, 180 k-points, spin-polarised, 14 steps): 67 min on 16 vCPUs (Intel Xeon).", "r²SCAN relaxation, 8 runs (spin-polarised): from 61 s (18 atoms, 180 k-points, 7 steps) to 4.3 min (36 atoms, 90 k-points, 9 steps) on 16 vCPUs, summing to 16 min.", "r²SCAN single point with band energies (36 atoms, 162 k-points, bands at 94 k-points, spin-polarised): 2.7 min on 16 vCPUs (Intel Xeon).", "Together these used 37 vCPU-hours."]}}